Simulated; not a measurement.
{"formula": "Nb5V5Ge6", "space_group": "Amm2", "property": "orbital make-up of the electronic states", "method": {"name": "r²SCAN, with Löwdin's projections of the states", "program": "our DFT code", "known_error": "In our tests on 61 crystals, our DFT code and VASP agreed within 0.05 eV on a centre and 1 point on a share nine times in ten, but another choice of orbitals often changes a share by 10 to 60% of itself, and typically moves a centre by 0.1 eV, or by 0.3 for an early metal's d and 0.7 for a metal's p."}, "notes": ["Our DFT code projects the states on free atoms' orbitals, made orthogonal by Löwdin's method, and our own script averages over energy, so counts and shares are approximate.", "A shell's centre is the mean energy of the middle 80% of its filled states, over all its element's atoms, and its marks are the means around their 10% and 90% points. Its count includes its share of the bonds, so a formally empty shell has one too.", "Energies are from the Fermi level, and states are counted down to −17 eV. A shell may have gaps between its marks, so its centre is a mean and needn't be a level. Weight in a distant band can pull a mark far out, and the centre too.", "Densities of states are of both spins, and are converged to about 5%, except beside narrow peaks and in dips. Those at the Fermi level are averaged over about 0.1 eV, so beside a steep edge they take in its tail.", "The rest of the states lies in shells that aren't named, such as most elements' outer s, or in no orbital, as between the atoms. Most metals' empty p shells aren't projected on, so their neighbours' counts and shares take in part of that weight.", "The remaining notes are on the crystal's structure and ground state.", "r²SCAN can give a metal moments that are too large, or that the real one lacks, and can choose the wrong order."], "structure": {"cell": {"a": 5.042, "b": 12.923, "c": 7.497}, "sites": [["Nb", "2a", 0, 0, 0], ["Nb", "4d", 0, 0.1133, 0.3456], ["Nb", "4e", 0.5, 0.1274, 0.1011], ["V", "2b", 0.5, 0, 0.4885], ["V", "8f", 0.2537, 0.1683, 0.7331], ["Ge", "2a", 0, 0, 0.6381], ["Ge", "2b", 0.5, 0, 0.8285], ["Ge", "4d", 0, 0.204, 0.0282], ["Ge", "4e", 0.5, 0.1919, 0.4297]], "relaxed_in": "r²SCAN", "starting_structure": "a calculated one from the Alexandria database"}, "values": {"filled_shells": {"Nb 4d": {"electrons_per_atom": 4.3, "centre_eV": -2.34, "lower_mark_eV": -5.9, "upper_mark_eV": -0.5}, "V 3d": {"electrons_per_atom": 4.0, "centre_eV": -1.85, "lower_mark_eV": -4.5, "upper_mark_eV": -0.4}, "Ge 4s": {"electrons_per_atom": 1.3, "centre_eV": -9.64, "lower_mark_eV": -11.2, "upper_mark_eV": -6.0}, "Ge 4p": {"electrons_per_atom": 3.0, "centre_eV": -3.75, "lower_mark_eV": -6.3, "upper_mark_eV": -1.9}}, "states_at_the_fermi_level_per_eV_per_atom": 0.54, "mean_states_per_eV_per_atom_in_ranges_from_the_fermi_level": {"−1.5 to 0 eV": 0.66, "−0.3 to 0 eV": 0.73, "0 to 0.3 eV": 0.52, "0 to 1.5 eV": 0.84}, "shares_at_the_fermi_level_percent": {"V 3d": 49, "Nb 4d": 41, "Ge 4p": 5, "Ge 4s": 1, "the rest": 4}, "states_at_the_fermi_level_per_eV_per_atom_of_its_element": {"Nb 4d": 0.71, "V 3d": 0.85, "Ge 4s": 0.01, "Ge 4p": 0.067}}, "ground_state": {"method": "r²SCAN", "program": "our DFT code", "energy_above_hull_meV_per_atom": 26, "magnetic_order": "antiferromagnetic"}, "notes_on_the_results": {"notes": ["Within 1.5 eV of the Fermi level the density of states, per eV and atom and averaged over about 0.1 eV, is highest (1.16) at +1.45 eV. Within 1.5 eV of the Fermi level it is lowest (0.48) at −1.05 eV."]}, "run_times": {"this_property": ["Our DFT code, r²SCAN single point with density of states (32 atoms, 144 k-points, 700-point k-mesh for the density of states, spin-polarised): 19 min on 16 vCPUs (AMD EPYC)."]}}